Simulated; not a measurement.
{"formula": "TiIrSn", "space_group": "F-43m", "property": "Mössbauer parameters", "of": {"nucleus": "119Sn"}, "method": {"name": "r²SCAN", "program": "dft", "known_error": "In our tests its isomer shifts missed 27 measured ones by 0.12 mm/s on average, and its splittings were typically a quarter off, and too large for tin(II)."}, "notes": ["The parameters are for atoms at rest. Velocities are for the γ ray of 23.87 keV.", "The hyperfine field rests on the calculated magnetic order, leaves out its orbital and dipolar parts, and isn't given as a value. At Sb in Pd₂MnSb it was 15% too large (Phys. Rev. C 13, OSTI 7362589).", "The isomer shift is against CaSnO₃ or SnO₂, from the density at the nucleus by a straight line that is fitted to the measured shifts of 27 sites. How well it ranks similar crystals hasn't been tested.", "The values leave out spin–orbit coupling.", "The remaining notes are on the crystal's structure and ground state.", "The crystal lies 59 meV per atom above another structure of this formula, one built by analogy with a form of TiRhSn, in space group Cm.", "r²SCAN can give a metal moments that are too large, or that the real one lacks, and can choose the wrong order."], "caution": "The crystal's structure or ground state is in some doubt; see the notes after the results.", "values": {"sites": {"Sn": {"isomer_shift_mm_per_s": 1.47, "quadrupole_splitting_mm_per_s": 0, "contact_hyperfine_field_T": null}}}, "structure": {"cell": {"a": 6.172}, "sites": [["Ti", "4a", 0, 0, 0], ["Ir", "4c", 0.25, 0.25, 0.25], ["Sn", "4b", 0.5, 0.5, 0.5]], "relaxed_in": "r²SCAN", "starting_structure": "a calculated one from the Materials Project"}, "ground_state": {"method": "r²SCAN", "program": "dft", "energy_above_hull_meV_per_atom": 59, "magnetic_order": "ferromagnetic"}, "notes_on_the_results": {"notes": ["At Sn the calculation gives a contact hyperfine field of −11.6 T, counted as positive along the crystal's net spin moment.", "By Löwdin's projections, Sn's valence shell holds 1.43 s and 3.04 p electrons. These counts move charge from anions to cations, so they compare only between sites with like neighbours, and to about 0.03 electron. In a few test crystals an s electron was worth about +3.6 mm/s of shift, and a p electron −0.4.", "The remaining notes are on the crystal's structure and ground state.", "Spin–orbit coupling takes the ground state's density of states at the Fermi level from 0.86 to 1.04 per eV per atom. So large a change may come from a sharp peak, and is then unreliable."]}, "run_times": {"this_property": ["r²SCAN single point with electric field gradients (3 atoms, 26×26×26 k-mesh, spin-polarised): 39 s on 16 vCPUs (AMD EPYC).", "r²SCAN single point with electric field gradients (3 atoms, 19×19×19 k-mesh, spin-polarised): 52 s on 4 vCPUs (AMD EPYC).", "r²SCAN single point (3 atoms, 16×16×16 k-mesh, spin-polarised): 53 s on 4 vCPUs (AMD EPYC).", "Together these used 17 vCPU-minutes."]}}